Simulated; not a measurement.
{"formula": "Rb2UF6", "space_group": "Immm", "property": "magnetic ordering temperature, exchange couplings and magnons", "method": {"name": "r²SCAN+U (U = 1 eV on uranium) fit to collinear orders' energies, with a classical Monte Carlo", "program": "The DFT code and UppASD 6.0.2", "known_error": "Our tests had too few crystals with such spins to give its error."}, "notes": ["These values belong to the calculated collinear order, which may well not be the real one, and another order would have others.", "The couplings are from the energies of collinear orders, with the relaxed crystal held. 16 runs were made, in cells of up to 36 atoms. The k-meshes have 15 to 36 points.", "The Curie–Weiss temperature is much rougher than an ordering temperature, and can have the wrong sign where couplings compete.", "With the same couplings, quantum spins S would have mean-field and Curie–Weiss temperatures (S + 1)/S times as large as these classical ones.", "With a U the couplings and magnons may still be too strong. Classical spins order too low, which can hide that in the temperature.", "The remaining notes are on the crystal's structure and ground state.", "The ground state's moments on uranium are the spins alone, without the orbital moments that spin–orbit coupling brings. The real moments on uranium, and their order, may be quite different, or they may vanish.", "In our tests on UO₂, CeO₂ and CeF₃, the gap in r²SCAN+U was about 1 to 3 eV too narrow (against the measured gaps in Chen and Kaltsoyannis, J. Phys. Chem. C 126, 11426, 2022; Lukens et al., Chemical Science, 2023; and Itoh et al., Journal of Luminescence, 2009).", "With spin–orbit coupling a gap in r²SCAN+U is usually too narrow, so it needn't be nearer the real one than the gap without.", "r²SCAN+U can choose the wrong magnetic order, or give one to a crystal that really has none."], "caution": "Some of these results are doubtful; see the notes after them.", "values": {"curie_temperature_K": null}, "structure": {"cell": {"a": 4.162, "b": 6.451, "c": 12.702}, "sites": [["Rb", "4i", 0, 0, 0.3342], ["U", "2a", 0, 0, 0], ["F", "4h", 0, 0.3092, 0.5], ["F", "8l", 0, 0.2152, 0.1355]], "relaxed_in": "r²SCAN+U (U = 1 eV on uranium)", "starting_structure": "a guess, made by putting other elements into another crystal's structure, and relaxing or resizing it with learned potentials"}, "ground_state": {"method": "r²SCAN+U", "program": "dft", "energy_above_hull_meV_per_atom": 0, "magnetic_order": "ferromagnetic", "kind_of_order_is_decided_in_this_method": false}, "notes_on_the_results": {"notes": ["Because of the f moments of U, none of the figures below is given as a value.", "They are fitted to E = −Σ J e·e over pairs of unit vectors, so a positive J favours parallel spins. There are 5 couplings, out to 8.3 Å, which take in those of longer bonds. The fit misses the energies by 0.00 meV per spin, where those energies span 0.12 meV per spin. The spins are U 2.0 μB, by the orders' net moments. Spin–orbit coupling is left out, and the functional describes the f moments of U badly, so what follows may be far from the truth.", "The chief couplings in meV, each with the first atom's number of such neighbours: U–U +0.06 (2 at 4.16 Å), 0.00 (2 at 6.45 Å), 0.00 (8 at 7.42 Å), 0.00 (4 at 7.68 Å), 0.00 (2 at 8.32 Å).", "All of one atom's couplings add up to: U +0.12 meV.", "In the model this order is stable against every small turn, so no spiral, canting or other order lies lower.", "In a classical Monte Carlo (UppASD) it orders at 0.08 K, against 0.45 K in mean field. Its couplings of over a twentieth of the strongest join the spins only into chains. The Monte Carlo's figure then rests on what little holds the order together, and on the shape of the sample that was simulated, so it isn't given as a value. Whether and where the real crystal orders would also depend on quantum fluctuations and on the anisotropy, which is left out. The Curie–Weiss temperature is +0.45 K for these classical spins.", "Magnons, by UppASD's linear spin-wave theory without anisotropy: their band is 0.23 meV wide, and the long waves' energy doesn't go as the square of their wavevector, so no stiffness is given for them.", "The remaining notes are on the crystal's structure and ground state.", "The magnetic order is undecided, since the lowest states are too close to rank with confidence."]}, "run_times": {"this_property": ["r²SCAN+U single point, 8 runs (18 atoms, spin-polarised): from 34 s (30 k-points) to 66 s (36 k-points) on 4 vCPUs (Intel Xeon), summing to 6.1 min.", "r²SCAN+U single point, 8 runs (36 atoms, spin-polarised): from 21 s (15 k-points) to 77 s (18 k-points) on 16 vCPUs (Intel Xeon), summing to 6.1 min.", "UppASD, classical Heisenberg Monte Carlo temperature scan with the model's ground state and spin waves (1 spin and 9 couplings per cell, supercells of some thousands of spins): 14 s on 16 vCPUs (Intel Xeon).", "Together these used 2.1 vCPU-hours."]}}